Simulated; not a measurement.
{"title": "PH₃(g) → PH₂* + H*, at the two atoms of one dimer (bare Si and bare Si) on Si(001)-2×1, strained by +3.0% in its plane", "sort": "dissociative adsorption", "process": "epitaxy on Si from the vapour, or its doping, pretreatment or contamination", "equation": "PH₃(g) → PH₂* + H*", "surface": "Si(001)-2×1, strained by +3.0% in its plane: rows of dimers, eight to a cell. It is clean. The site is the two atoms of one dimer (Si and Si), which are bare. In the equation, * marks a group on the surface.", "molecules": ["phosphine"], "series": [{"series": "dissociative adsorption, as the strain changes (reaction: PH₃(g) → PH₂* + H*; crystal: Si; face: (001)-2×1; cover of the other sites: none; at the two atoms of one dimer (bare Si and bare Si))", "what_changes": "the strain", "here": "strained by +3.0% in its plane"}, {"series": "dissociative adsorption, as the reaction changes (crystal: Si; face: (001)-2×1; cover of the other sites: none; strain: strained by +3.0% in its plane; at the two atoms of one dimer (bare Si and bare Si))", "what_changes": "the reaction", "here": "PH₃(g) → PH₂* + H*"}], "method": {"slab": "The slab has 7 atomic layers, and was built, before its strain, at the bulk's r²SCAN+rVV10 lattice constants. Its lowest two layers are held, as is the underside's ending of H. The top's reconstruction and cover were chosen, and weren't tested against others. For this record DFT relaxed all but the 64 held atoms of the slab's 144 (Si₁₁₂H₃₂), in a periodic cell of 15.84 by 15.84 Å at 90° (2.51 nm²) that is 25 Å high.", "dft": "Plane-wave PAW DFT in our DFT code, with a cutoff of 510 eV (around which the plane waves fade out), the single k-point (0.25, 0.25), Gaussian smearing of 0.02 eV and a dipole correction. Each gas is one molecule in a box, at the same cutoff. Structures were converged on r²SCAN+rVV10's own forces, to 0.03 eV/Å unless a doubt says otherwise, by our optimiser, in which a learned potential only chooses the next point. Each energy is then a single point with a search for lower electronic states, magnetic ones included. The values in HSE06-D3(BJ), rev-vdW-DF2 and RPBE are such single points on r²SCAN+rVV10's structures, and not those methods' own minima or saddles. RPBE has no dispersion term, so can put a state that dispersion binds, as it does a large adsorbed molecule, far too high.", "search": "Paths were searched with the potential PET-MAD (PET-MAD-S 1.6, learned from r²SCAN without spin), with D3(BJ) added. From 2 choices of reacting atoms it relaxed 205 poses with the bonds half made, tried to climb from 17 of them to saddles, and drove the bonds from 20 other starts, and found 33 paths, repeats included. Some of those tries were on this slab with its other bare atoms of group IV capped by H, since the potential can let them catch the fragments. A saddle from there was only a first guess on the bare slab. 3 of the lowest paths were then tried in DFT. The record gives one that runs downhill from the gas if there is one, and otherwise the lowest, preferring those without side reactions. Each saddle has a negative curvature in DFT, and was followed down on both sides. A lower path, or another reaction altogether, may exist. Any barrier between the gas and the path's start wasn't searched for in DFT.", "zero_point_terms": "They are harmonic, from the vibrations of 10 atoms at and around the reacting bonds, with all the others held. Each is for r²SCAN+rVV10's own states, and needn't suit a method whose value is between others.", "warnings": "The optimiser's points go through the program's interface for dynamics, which can warn of a trajectory's energy whenever the search jumps to an unrelated structure. A real change of electronic state at a given structure shows against its single point, and is then listed as a doubt."}, "known_errors": ["This sort of step missed our check against measurements. Against 3 measured activation energies of hydrides' and HCl's sticking on Si(001) and Ge(001), with zero-point terms added and the lowest of our mechanisms for each, r²SCAN+rVV10 was off by 0.33 eV on average (98% of their mean size), and too low in each. On the same structures the error was 0.26 eV (77%) in HSE06-D3(BJ), 0.21 eV (62%) in rev-vdW-DF2, 0.19 eV (57%) in RPBE. An apparent activation energy of sticking is only a rough measure of the saddle's energy from the gas.", "In 94 random steps of this kind, a second search with two to four times the tries found a path more than 0.1 eV lower, or one with no barrier, in 6, where barriers averaged 1.0 eV. Six slower ones hadn't ended, and neither search can find a mechanism that wasn't among its routes.", "On our structures, mostly of non-metals, VASP's single points repeated 133 of r²SCAN+rVV10's barriers to 0.008 eV on average (1% of their mean size), and 159 reaction energies to 0.012 eV (1%). A finer k-mesh moved such values by under 0.01 eV on average (under 1%), and by 0.17 eV at most.", "Energies are electronic ones, extrapolated to no smearing, with no zero-point, thermal or entropy terms and no spin–orbit coupling. They hold for this slab and coverage, and the slab's size wasn't varied for this case."], "reacting_bonds": {"site_and_mechanism": "PH₂ goes to a surface Si atom and H to the other", "bonds_to_form": ["P145–Si11", "H146–Si12"], "bonds_to_break": ["P145–H146"]}, "outcome": "One saddle was found on the path.", "values": [{"quantity": "barrier", "definition": "The energy of the saddle less that of the path's start.", "eV": {"r²SCAN+rVV10": 0.65, "HSE06-D3(BJ)": 0.71, "rev-vdW-DF2": 0.63, "RPBE": 0.6}, "agreement": "The slab's 3 methods with dispersion span 0.08 eV, or 12% of r²SCAN+rVV10's value.", "zero_point_term_to_add_eV": {"r²SCAN+rVV10": -0.1}}, {"quantity": "saddle's energy from the gas", "definition": "The energy of the saddle less that of the reactants apart. It's negative where the saddle lies below the gas's level.", "eV": {"r²SCAN+rVV10": -0.64, "HSE06-D3(BJ)": -0.68, "rev-vdW-DF2": -0.51, "RPBE": -0.14}, "agreement": "The slab's 3 methods with dispersion agree on the sign, and span 0.17 eV, or 27% of r²SCAN+rVV10's value. RPBE, without dispersion, has the same sign as r²SCAN+rVV10.", "zero_point_term_to_add_eV": {"r²SCAN+rVV10": 0.0}}, {"quantity": "reverse barrier", "definition": "The energy of the saddle less that of the path's end.", "eV": {"r²SCAN+rVV10": 1.81, "HSE06-D3(BJ)": 1.79, "rev-vdW-DF2": 1.7, "RPBE": 1.7}, "agreement": "The slab's 3 methods with dispersion span 0.11 eV, or 6% of r²SCAN+rVV10's value.", "zero_point_term_to_add_eV": {"r²SCAN+rVV10": -0.06}}, {"quantity": "adsorption energy", "definition": "The energy of the path's start less that of the reactants apart. It's negative where the gas binds. In that state Si11–P145 formed already, though none of the step's bonds has parted. Only places near the reacting sites were searched.", "eV": {"r²SCAN+rVV10": -1.29, "HSE06-D3(BJ)": -1.39, "rev-vdW-DF2": -1.13, "RPBE": -0.74}, "agreement": "The slab's 3 methods with dispersion agree on the sign, and span 0.26 eV, or 20% of r²SCAN+rVV10's value. RPBE, without dispersion, has the same sign as r²SCAN+rVV10.", "zero_point_term_to_add_eV": {"r²SCAN+rVV10": 0.1}}, {"quantity": "reaction energy", "definition": "The energy of the path's end less that of the reactants apart. It's negative where the step releases energy. The product is the minimum in which this path ends, and may not be the lowest.", "eV": {"r²SCAN+rVV10": -2.45, "HSE06-D3(BJ)": -2.47, "rev-vdW-DF2": -2.21, "RPBE": -1.84}, "agreement": "The slab's 3 methods with dispersion agree on the sign, and span 0.26 eV, or 11% of r²SCAN+rVV10's value. RPBE, without dispersion, has the same sign as r²SCAN+rVV10.", "zero_point_term_to_add_eV": {"r²SCAN+rVV10": 0.06}}], "rate_constants": {"about": "log₁₀ of rates in s⁻¹ over one saddle at one site, by harmonic transition-state theory. Each takes its method's energies, and r²SCAN+rVV10's quantum vibrations of the atoms that the zero-point terms cover, with those under 50 cm⁻¹ raised to that. The spread is that of the methods with dispersion. It isn't the whole error, since tunnelling, other paths, anharmonic motion and the other atoms' entropy are left out. None is given where a barrier is too low for the theory, or from a molecule that the method binds by under 3kT. They haven't been checked against measurements, and aren't rates of growth or etching.", "tables": [{"of": "From the gas over the saddle. It's for a free site and an ideal gas at 1 Torr, and holds while adsorbed molecules mostly desorb again. None is given where they would mostly fill the site.", "rates": [{"celsius": 800, "log10_per_second": {"r²SCAN+rVV10": null, "HSE06-D3(BJ)": null, "rev-vdW-DF2": 4.5, "RPBE": 2.8}}, {"celsius": 1000, "log10_per_second": {"r²SCAN+rVV10": null, "HSE06-D3(BJ)": null, "rev-vdW-DF2": 4.3, "RPBE": 2.8}}]}, {"of": "From the path's start over the saddle. The molecule can desorb instead, so this doesn't rank gases by how readily they react.", "rates": [{"celsius": 400, "log10_per_second": {"r²SCAN+rVV10": 8.3, "HSE06-D3(BJ)": 7.8, "rev-vdW-DF2": 8.5, "RPBE": 8.6}, "spread_in_decades": 0.7}, {"celsius": 600, "log10_per_second": {"r²SCAN+rVV10": 9.3, "HSE06-D3(BJ)": 8.9, "rev-vdW-DF2": 9.4, "RPBE": 9.5}, "spread_in_decades": 0.5}, {"celsius": 800, "log10_per_second": {"r²SCAN+rVV10": 9.9, "HSE06-D3(BJ)": 9.6, "rev-vdW-DF2": 10.0, "RPBE": 10.1}, "spread_in_decades": 0.4}, {"celsius": 1000, "log10_per_second": {"r²SCAN+rVV10": 10.3, "HSE06-D3(BJ)": 10.1, "rev-vdW-DF2": 10.4, "RPBE": 10.5}, "spread_in_decades": 0.3}]}, {"of": "Backwards from the path's end over the saddle.", "rates": [{"celsius": 400, "log10_per_second": {"r²SCAN+rVV10": -0.4, "HSE06-D3(BJ)": -0.2, "rev-vdW-DF2": 0.5, "RPBE": 0.4}, "spread_in_decades": 0.9}, {"celsius": 600, "log10_per_second": {"r²SCAN+rVV10": 2.7, "HSE06-D3(BJ)": 2.8, "rev-vdW-DF2": 3.3, "RPBE": 3.3}, "spread_in_decades": 0.6}, {"celsius": 800, "log10_per_second": {"r²SCAN+rVV10": 4.6, "HSE06-D3(BJ)": 4.7, "rev-vdW-DF2": 5.1, "RPBE": 5.1}, "spread_in_decades": 0.5}, {"celsius": 1000, "log10_per_second": {"r²SCAN+rVV10": 5.9, "HSE06-D3(BJ)": 6.0, "rev-vdW-DF2": 6.3, "RPBE": 6.3}, "spread_in_decades": 0.4}]}]}, "notes": ["HSE06-D3(BJ)'s values are less sure, since the program warned of the saddle (dispersion reference change)."], "states": {"about": "All of these are r²SCAN+rVV10's, unless a key names another method. An atom's number is its place in the cell, and a bonded neighbour is any atom within about 1.3 times the sum of the covalent radii, which at a saddle can be a mere contact. Energies count from the surface before the step, with any arriving gas far away. An imaginary wavenumber is from DFT's curvature along a direction that the optimiser's model gave, so its size is a lower limit. Stiff vibrations are the harmonic ones above 1300 cm⁻¹, of the atoms around the reacting bonds alone. Bader's charges are left out where their basins were doubtful, and on a slab with covalent bonds between like atoms, where their signs can mislead. Löwdin's are on another scale, and are too positive by the electrons that their orbitals miss, as their mean shows. A slab's gap and edges are those of the whole thin slab at its k-points, surface states and underside included, so they aren't the material's own. Those points omit Γ, so they can overstate even the slab's gap, and serve only to compare states. Where a molecule has no bound empty level, its LUMO is a state of its box. The dipole is the whole cell's, and is positive where its positive end is on top.", "in_order": [{"state": "the surface before the step", "is": "a minimum", "bonded_neighbours_Å": {"Si11": "Si12 2.32, Si23 2.37, Si27 2.37", "Si12": "Si11 2.32, Si28 2.39, Si24 2.39"}, "loewdin_charges_e": {"Si11": 0.21, "Si12": -0.12, "mean of all atoms": 0.04}, "gap_eV": {"r²SCAN+rVV10": 0.28, "HSE06-D3(BJ)": 0.64}, "band_edges_from_the_vacuum_eV": {"r²SCAN+rVV10": {"highest_filled": -5.19, "lowest_empty": -4.91}, "HSE06-D3(BJ)": {"highest_filled": -5.35, "lowest_empty": -4.71}}, "dipole_e_Å": -0.34}, {"state": "the arriving gas", "is": "a molecule of PH₃", "lengths_Å": {"P145–H146": 1.42}, "stiff_vibrations_per_cm": [2395, 2403, 2405], "bonded_neighbours_Å": {"P145": "H146 1.42, H147 1.42, H148 1.42", "H146": "P145 1.42"}, "loewdin_charges_e": {"P145": 0.06, "H146": 0.04, "mean of all atoms": 0.05}, "homo_lumo_gap_eV": {"r²SCAN+rVV10": 6.77, "HSE06-D3(BJ)": 6.92}}, {"state": "the path's start", "is": "a minimum", "energy_eV": -1.29, "lengths_Å": {"P145–Si11": 2.28, "H146–Si12": 3.98, "P145–H146": 1.41}, "stiff_vibrations_per_cm": [2414, 2458, 2470], "bonded_neighbours_Å": {"Si11": "P145 2.28, Si23 2.40, Si27 2.40, Si12 2.43", "Si12": "Si28 2.42, Si24 2.42, Si11 2.43", "P145": "H148 1.41, H146 1.41, H147 1.41, Si11 2.28", "H146": "P145 1.41"}, "loewdin_charges_e": {"Si11": 0.1, "Si12": -0.2, "P145": 0.48, "H146": 0.08, "mean of all atoms": 0.04}, "gap_eV": {"r²SCAN+rVV10": 0.31, "HSE06-D3(BJ)": 0.67}, "dipole_e_Å": 0.21}, {"state": "the saddle", "is": "a saddle", "energy_eV": -0.64, "lengths_Å": {"P145–Si11": 2.28, "H146–Si12": 2.07, "P145–H146": 1.56}, "angles_deg": {"H146–P145–Si11": 88, "P145–H146–Si12": 115}, "imaginary_wavenumber_per_cm": 906, "stiff_vibrations_per_cm": [1523, 2300, 2449], "bonded_neighbours_Å": {"Si11": "P145 2.28, Si27 2.38, Si23 2.38, Si12 2.43", "Si12": "Si28 2.40, Si24 2.40, Si11 2.43", "P145": "H148 1.41, H147 1.43, H146 1.56, Si11 2.28", "H146": "P145 1.56"}, "loewdin_charges_e": {"Si11": 0.09, "Si12": -0.14, "P145": 0.29, "H146": 0.06, "mean of all atoms": 0.04}, "gap_eV": {"r²SCAN+rVV10": 0.33, "HSE06-D3(BJ)": 0.69}, "dipole_e_Å": 0.08}, {"state": "the path's end", "is": "a minimum", "energy_eV": -2.45, "lengths_Å": {"P145–Si11": 2.27, "H146–Si12": 1.49, "P145–H146": 3.73}, "stiff_vibrations_per_cm": [2161, 2348, 2363], "bonded_neighbours_Å": {"Si11": "P145 2.27, Si27 2.39, Si23 2.39, Si12 2.42", "Si12": "H146 1.49, Si28 2.38, Si24 2.39, Si11 2.42", "P145": "H148 1.42, H147 1.42, Si11 2.27", "H146": "Si12 1.49"}, "loewdin_charges_e": {"Si11": 0.14, "Si12": 0.17, "P145": 0.0, "H146": -0.04, "mean of all atoms": 0.04}, "gap_eV": {"r²SCAN+rVV10": 0.33, "HSE06-D3(BJ)": 0.69}, "dipole_e_Å": -0.29}]}, "structures": {"about": "Positions in Å of the reacting groups and the atoms that hold them, with the vacuum along +z. The slab is periodic in its plane, so two bonded atoms may be printed a cell apart. The minima and saddles are r²SCAN+rVV10's.", "the path's start": "Si11 8.83 7.92 14.54; Si12 11.19 7.92 15.11; Si23 8.06 5.86 13.58; Si24 11.74 6.06 13.65; Si27 8.06 9.97 13.58; Si28 11.74 9.77 13.65; P145 7.85 7.91 16.61; H146 8.15 6.81 17.43; H147 6.44 7.91 16.61; H148 8.16 9.00 17.44", "the saddle": "Si11 8.71 7.92 14.59; Si12 11.11 7.92 14.94; Si23 8.04 5.86 13.60; Si24 11.75 6.02 13.62; Si27 8.04 9.97 13.61; Si28 11.77 9.82 13.62; P145 8.73 7.80 16.87; H146 10.26 7.51 16.78; H147 7.61 7.30 17.61; H148 8.79 9.13 17.34", "the path's end": "Si11 8.62 7.92 14.78; Si12 11.04 7.92 14.80; Si23 8.06 5.91 13.61; Si24 11.75 5.99 13.60; Si27 8.05 9.93 13.61; Si28 11.75 9.85 13.60; P145 7.90 7.79 16.93; H146 11.56 7.92 16.20; H147 6.53 7.89 16.57; H148 8.03 9.19 17.17"}, "run_times": ["relaxations with the learned potential PET-MAD and D3(BJ) (144 atoms): 67 s on 8 vCPUs (AMD EPYC).", "r²SCAN+rVV10 relaxation in our DFT code, with the learned potential PET-MAD choosing the steps, 6 runs (144 to 148 atoms): 70 to 135 s each on 16 vCPUs (AMD EPYC).", "r²SCAN+rVV10 single point in our DFT code, with a search for lower electronic states, 9 runs (144 to 148 atoms): 177 to 320 s each on 16 vCPUs (AMD EPYC, Intel Xeon).", "search for the step's paths with the learned potential PET-MAD and D3(BJ), 2 runs (148 to 162 atoms): 3,229 to 5,288 s each on 16 vCPUs (AMD EPYC).", "r²SCAN+rVV10 relaxation of a molecule in our DFT code, with the learned potential PET-MAD choosing the steps, 2 runs (4 atoms): 12 to 22 s each on 8 vCPUs (AMD EPYC).", "r²SCAN+rVV10 single point of a molecule in our DFT code, with a search for lower electronic states (4 atoms): 16 s on 8 vCPUs (AMD EPYC).", "r²SCAN+rVV10 search for saddles and their ends in our DFT code, with the learned potential PET-MAD choosing the steps (148 atoms): 1,447 s on 16 vCPUs (AMD EPYC).", "rev-vdW-DF2 single point of a molecule in our DFT code, with a search for lower electronic states (4 atoms): 9 s on 8 vCPUs (AMD EPYC).", "RPBE single point of a molecule in our DFT code, with a search for lower electronic states (4 atoms): 6 s on 8 vCPUs (AMD EPYC).", "HSE06-D3(BJ) single point of a molecule in our DFT code, with a search for lower electronic states (4 atoms): 10 s on 8 vCPUs (AMD EPYC).", "rev-vdW-DF2 single point in our DFT code, with a search for lower electronic states (144 atoms): 84 s on 16 vCPUs (AMD EPYC).", "RPBE single point in our DFT code, with a search for lower electronic states (144 atoms): 182 s on 16 vCPUs (Intel Xeon).", "HSE06-D3(BJ) single point in our DFT code, with a search for lower electronic states (144 atoms): 20 s on one H200.", "rev-vdW-DF2 single points on 3 structures in our DFT code, with a search for lower electronic states (148 atoms): 388 s on 16 vCPUs (AMD EPYC).", "RPBE single points on 3 structures in our DFT code, with a search for lower electronic states (148 atoms): 404 s on 16 vCPUs (AMD EPYC).", "HSE06-D3(BJ) single points on 3 structures in our DFT code, with a search for lower electronic states (148 atoms): 68 s on one H200.", "r²SCAN+rVV10 force constants by finite differences in our DFT code, 4 runs (144 to 148 atoms): 534 to 1,331 s each on 16 vCPUs (AMD EPYC, Intel Xeon).", "r²SCAN+rVV10 force constants by finite differences in our DFT code (4 atoms): 36 s on 8 vCPUs (AMD EPYC)."]}